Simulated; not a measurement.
{"formula": "Li4GaIrO6", "space_group": "C2", "property": "band gap", "method": {"name": "HSE06, without phonons or spin–orbit coupling", "program": "dft", "known_error": "In our one test on a magnet of a 4d or 5d metal HSE06's gap was about 2 eV wider than the measured one, and in 44 magnetic insulators of 3d metals it missed by 0.7 eV on average."}, "notes": ["Whether the gap is direct is judged in the zone of the magnetic cell, which is twice as large as the crystal's primitive cell and folds its bands.", "HSE06 with spin–orbit coupling isn't set up here for magnets.", "Spin–orbit coupling, which is left out, may change this gap.", "An atomic sphere holds only a third to three quarters of a 4d or 5d ion's spin.", "The remaining notes are on the crystal's structure and ground state.", "The ground state's two gaps alone don't show whether spin–orbit coupling has inverted the bands.", "The magnetic orders were compared without spin–orbit coupling, which is strong on Ir, and can change which is lowest.", "r²SCAN can choose the wrong magnetic order, or give one to a crystal that really has none."], "caution": "Some of these results are doubtful; see the notes after them.", "structure": {"cell": {"a": 5.06, "b": 8.864, "c": 5.049, "beta": 109.32}, "sites": [["Li", "2a", 0, 0, 0], ["Li", "2a", 0, 0.3209, 0], ["Li", "2a", 0, 0.6687, 0], ["Li", "2b", 0, 0.1681, 0.5], ["Ga", "2b", 0, 0.8289, 0.5], ["Ir", "2b", 0, 0.4988, 0.5], ["O", "4c", 0.2255, 0.6638, 0.734], ["O", "4c", 0.2426, 0.4895, 0.2731], ["O", "4c", 0.2482, 0.8392, 0.2692]], "relaxed_in": "r²SCAN", "starting_structure": "a calculated one from the Open Quantum Materials Database"}, "values": {"band_gap_eV": 1.41, "gap_type": "indirect, but nearly direct", "least_direct_gap_eV": 1.43, "band_gap_with_spin_orbit_eV": null, "sizes_of_the_largest_moments_within_atomic_spheres_μB": {"Ir": 0.92, "O": 0.17}}, "ground_state": {"method": "r²SCAN", "program": "dft", "energy_above_hull_meV_per_atom": 25, "band_gap_eV": 0.14, "band_gap_with_spin_orbit_eV": 0.06, "magnetic_order": "antiferromagnetic"}, "notes_on_the_results": {"notes": ["HSE06 can hold up moments and open a false gap in a compound of a 4d or 5d metal that is really a metal, as many ruthenates and molybdates are.", "The remaining notes are on the crystal's structure and ground state.", "By the formula's charges, its Ir has four 5d electrons, and in an octahedron spin–orbit coupling usually leaves such an ion with no moment (J = 0). So the real crystal may well have no moments on Ir, and no order of them. In our tests K₂OsBr₆ and Ba₂YIrO₆ kept their moments even with the coupling, though both are really non-magnetic (Warzanowski et al., doi:10.1103/PhysRevB.108.125120, 2023; and Hammerath et al., arXiv:1707.06027, 2017)."]}, "run_times": {"this_property": ["HSE06 single point with band energies, 3 runs (24 atoms, 32 k-points, spin-polarised): from 37 s (bands at 6 k-points) to 97 s (bands at 10 k-points) on 16 vCPUs, summing to 3.6 min."]}}